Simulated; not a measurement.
{"formula": "CaPd2Sb", "space_group": "R-3m", "property": "electric field gradients and quadrupole couplings", "method": {"name": "r²SCAN", "program": "our DFT code", "known_error": "In our tests on 74 crystals, 83 quadrupole couplings of various elements lay typically 10% from the measured ones, and within 25% four times in five, though small ones can be far off."}, "notes": ["The gradients are for atoms at rest. Vzz is the tensor's principal value of largest size. A coupling is the size of eQVzz/h, for the isotope's tabulated quadrupole moment Q (Stone, IAEA, INDC(NDS)-0833, 2021).", "Spin–orbit coupling is left out, which can move the gradients at and beside Sb. In our tests it moved some heavy elements' by next to nothing, and Bi's in Bi₂Se₃ by over half.", "The gradient at Pd is what is left of large parts that cancel. In our repeats of gradients over 0.3 × 10²¹ V/m² that passed our other checks, our DFT code's and VASP's sizes differed by over a quarter at 3 of 36 sites of Pd and 12 of 55 of Pt."], "caution": "Some of these results are doubtful; see the notes after them.", "structure": {"cell": {"a": 4.587, "c": 14.263}, "sites": [["Ca", "3a", 0, 0, 0], ["Pd", "6c", 0, 0, 0.2039], ["Sb", "3b", 0, 0, 0.5]], "relaxed_in": "r²SCAN", "starting_structure": "a calculated one from the Alexandria database"}, "values": {"sites": {"Ca": {"Vzz_1e21_V_per_m2": -2.77, "asymmetry": 0.0, "isotope": "43Ca", "quadrupole_coupling_size_MHz": 2.73, "highest_NQR_line_MHz": 0.585}, "Pd": {"Vzz_1e21_V_per_m2": 9.11, "asymmetry": 0.0, "isotope": "105Pd", "quadrupole_coupling_size_MHz": 145, "highest_NQR_line_MHz": 43.6}, "Sb": {"Vzz_1e21_V_per_m2": 2.38, "asymmetry": 0.0, "Vzz_axis": "along c", "isotope": "121Sb", "quadrupole_coupling_size_MHz": 31.3, "highest_NQR_line_MHz": 9.39}}}, "ground_state": {"method": "r²SCAN", "program": "our DFT code", "energy_above_hull_meV_per_atom": 63, "magnetic_order": "none"}, "notes_on_the_results": {"notes": ["By Löwdin's projections, Sb's p orbital along the axis of Vzz holds 1.32 electrons, and the two across it 1.22 each on average. These counts move charge from anions to cations, so they compare only between sites with like neighbours, and to about 0.03 electron. In our tests an imbalance of under 0.2 electron followed the gradient poorly.", "At Ca and Pd, a coarser mesh of k-points may change the gradient by up to a quarter, or by 0.04 × 10²¹ V/m² where it is small.", "The remaining notes are on the crystal's structure and ground state.", "The crystal lies 63 meV per atom above another structure of this formula, one from Alexandria in space group Pnma."]}, "run_times": {"this_property": ["Our DFT code, r²SCAN single point with electric field gradients, 2 runs (4 atoms): 13 s (5,488 k-points) and 26 s (12,096 k-points) on 16 vCPUs (Intel Xeon).", "Our DFT code, r²SCAN single point (4 atoms, 2,700 k-points): 32 s on 4 vCPUs (Intel Xeon).", "Together these used 13 vCPU-minutes."]}}